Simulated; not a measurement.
{"subject": "Diffusion of Ru along the coincidence interface of Mo(110) with Ta-terminated WC-type TaN(0001)", "series": ["Solutes and the host's own atoms diffusing along the coincidence interface of Mo(110) with Ta-terminated WC-type TaN(0001), in which the moving element changes", "Diffusion of Ru along interfaces of Mo (bcc), in which the liner or cap changes"], "method": "Plane-wave PAW r²SCAN, at a cutoff of 510 eV, with no spin–orbit coupling, zero-point energy, tunnelling or entropy. The periodic cell has 188 sites and one defect, 7.7 Å from its images. Its size is fixed, as are the atoms at its second interface, 13.5 Å away through the Mo and 11.1 Å on the other side. The perfect crystal's cell has 128 sites, and meshes that are about as dense. A learned potential proposed the defect's forms and the hops between them, some of several atoms at once, from 4.5 Å into the Mo, where heights are negative, to 1.0 Å beyond the interface. The guest wasn't tried on the sites of the TaN or inside that, where it may lie lower. An optimiser of ours then relaxed on r²SCAN's forces the forms that might be lowest, and the forms and saddles of the lowest routes, aiming at 0.03 eV/Å, on 3 k-points and with a Gaussian smearing of 0.25 eV. Those runs had no spin. It passed by those of the host's hops that the potential, corrected by the case's DFT results, put about 0.3 eV or more under their route's top. Hops in which atoms pass from site to site in a ring round the cell were left out. Each relaxed hop was traced from end to end, in steps that move no atom by more than about 1 Å, so a short one may have no points but its ends and its top. No frequencies were calculated. Each energy is a single point on 23 k-points, with a search for lower electronic states, extrapolated from a smearing of 0.15 eV. There the program solves a few k-points and interpolates to the rest, and the search's trials take a coarser mesh. The other methods are such single points on r²SCAN's deciding structures, on 23 k-points, scaled to their own volume of Mo: PBEsol (480 eV, lengths × 0.9932) and RPBE (480 eV, lengths × 1.008). Lengths, charges and moments are r²SCAN's. A route is a chain of hops that carries Ru on without end, at least partly along the named direction, and its migration barrier is its highest point over that defect's lowest form. A guest and its vacancy or extra atom travel together, within about half the cell's width, so routes on which they part are left out. Each activation energy counts from the lowest state in its own cell, so where the interface binds the mover it can have a higher one than the crystal and still carry more. An activation energy adds the cost of forming that defect from the lowest state of Ru in the same cell, with the host's atoms taken from or given to the perfect crystal.", "known_errors": "In random cases without a gap, a second search, twice as hard and on another potential, changed the easiest direction's value by 0.03 eV on average (2% of the mean value), and by over 0.1 eV in 4 of 32, and the other direction's by 0.02 eV on average (1% of the mean value), and by over 0.1 eV in 3 of 32. In tests, mostly of metals' grain boundaries, a new search in a cell of about twice the area changed the easiest direction's value by 0.15 eV on average (8% of the mean value), and by over 0.1 eV in 7 of 12, and the other direction's by 0.13 eV on average (6% of the mean value), and by over 0.1 eV in 3 of 11. One ordered boundary or interface at 0 K isn't a real one, which is more disordered and has many routes.", "lab_check": "This sort missed its lab check, of activation energies along wires' interfaces. Differences between liners or caps were off by 0.39 eV, or 128% of their measured size. Real liners and caps are often amorphous, and ours are crystals.", "clean_interface": {"method": "r²SCAN", "surface_cells_of_wire_and_partner": [15, 14], "angle_between_their_shortest_lattice_vectors_deg": 0.4, "wire_strain_percent": 0, "partner_principal_strains_percent": [1.4, -0.7], "wire_thickness_A": 13.5, "partner_thickness_A": 11.0, "wire_atoms_in_a_full_layer": 15, "wire_atoms_added_at_the_interface": 0, "wires_outer_layers": [{"atoms": 15, "spacing_from_the_partners_first_layer_A": 2.37}], "pairs_across_the_interface": {"Mo-N": {"shortest_A": 3.87}, "Mo-Ta": {"shortest_A": 2.72, "within_3.89_A": {"pairs_per_nm2": 53.2, "mean_A": 3.09}}}, "work_of_separation_J_m2": 5.8, "work_of_parting_one_layer_within_the_wire_J_m2": 6.04, "found_by": "learned potentials' searches over translations and the number of the wire's atoms, with the lowest forms relaxed in r²SCAN. The orientation and termination were chosen, and the interface was kept sharp."}, "in_the_perfect_crystal": [{"defect": "Ru on a site", "searched": {"PET-MAD": {"starts": 5, "forms": 1}, "r²SCAN": {"forms": 1}}, "forms": [{"form": "A", "Ru": {"neighbours_A": {"Mo": [2.74, 2.74, 2.74, 2.74, 2.74, 2.74, 2.74, 2.75, 3.12, 3.12, 3.12, 3.12, 3.12, 3.12]}, "next_atom_beyond_those_A": 4.45, "Voronoi_volume_A3": 15.7, "from_the_nearest_Mo_site_A": 0.0, "Bader_charge_e": -0.86}, "over_the_lowest_form_eV": {"r²SCAN": 0.0}}], "lowest_form_over_the_lowest_state_of_Ru_here_eV": {"r²SCAN": 0.0, "PBEsol": 0.0, "RPBE": 0.0}}, {"defect": "Ru in place of Mo, with one Mo vacancy", "searched": {"PET-MAD": {"starts": 25, "forms": 5, "paths": 10}, "r²SCAN": {"forms": 2, "paths": 2, "further_tops_looked_at": 1}}, "forms": [{"form": "A", "Ru": {"neighbours_A": {"Mo": [2.69, 2.71, 2.72, 2.72, 2.73, 2.73, 2.73, 3.11, 3.12, 3.12, 3.13, 3.13, 3.13]}, "next_atom_beyond_those_A": 4.44, "Voronoi_volume_A3": 17.0, "from_the_nearest_Mo_site_A": 0.01, "Bader_charge_e": -0.82}, "emptiest_Mo_site_before_it_was_emptied": {"neighbours_A": {"Mo": [2.73, 2.73, 2.73, 2.73, 2.73, 2.73, 2.73, 2.73, 3.15, 3.15, 3.15, 3.15, 3.15, 3.15]}, "next_atom_beyond_those_A": 4.46, "Voronoi_volume_A3": 15.6}, "nearest_atom_to_that_site_now_A": 2.69, "Ru_to_that_A": 2.74, "over_the_lowest_form_eV": {"r²SCAN": 0.0}}, {"form": "B", "Ru": {"neighbours_A": {"Mo": [2.69, 2.69, 2.7, 2.7, 2.77, 2.77, 2.77, 2.77, 3.12, 3.12, 3.12, 3.12, 3.18]}, "next_atom_beyond_those_A": 4.39, "Voronoi_volume_A3": 15.9, "from_the_nearest_Mo_site_A": 0.05, "Bader_charge_e": -0.93}, "emptiest_Mo_site_before_it_was_emptied": {"neighbours_A": {"Mo": [2.73, 2.73, 2.73, 2.73, 2.73, 2.73, 2.73, 2.73, 3.15, 3.15, 3.15, 3.15, 3.15, 3.15]}, "next_atom_beyond_those_A": 4.46, "Voronoi_volume_A3": 15.6}, "nearest_atom_to_that_site_now_A": 2.7, "Ru_to_that_A": 3.1, "over_the_lowest_form_eV": {"r²SCAN": 0.2}}], "lowest_form_over_the_lowest_state_of_Ru_here_eV": {"r²SCAN": 2.68, "PBEsol": 2.63, "RPBE": 2.41}, "main_hops": [{"hop": 1, "between_forms": ["A", "A"], "atoms_that_move_A": [["Ru", 2.75]], "Ru_at_the_top": {"neighbours_A": {"Mo": [2.65, 2.65, 2.65, 2.65, 2.65, 2.65]}, "next_atom_beyond_those_A": 3.34, "Voronoi_volume_A3": 19.0, "Bader_charge_e": -0.61}, "top_over_its_two_ends_eV": {"r²SCAN": [1.16, 1.16]}, "top_over_the_lowest_form_eV": {"r²SCAN": 1.16}}, {"hop": 2, "between_forms": ["A", "B"], "atoms_that_move_A": [["Mo", 2.67]], "Mo_at_the_top": {"neighbours_A": {"Mo": [2.62, 2.63, 2.68, 2.69, 2.72], "Ru": [2.64]}, "next_atom_beyond_those_A": 3.24, "Voronoi_volume_A3": 19.2, "Bader_charge_e": 0.22}, "top_over_its_two_ends_eV": {"r²SCAN": [1.24, 1.05]}, "top_over_the_lowest_form_eV": {"r²SCAN": 1.24}}], "lowest_route_in_any_direction": {"hops_in_a_repeat": 5, "repeat_A": 2.74, "highest_hop": 2, "migration_barrier_eV": {"r²SCAN": 1.24, "PBEsol": 1.13, "RPBE": 1.09}}}, {"defect": "Ru as an interstitial, or on a site beside an interstitial Mo atom", "not_calculated": "The learned potential put this defect's forms, and any routes that it found, over 1 eV above another's."}], "at_the_interface": [{"defect": "Ru on a site", "searched": {"PET-MAD": {"starts": 46, "forms": 30}, "r²SCAN": {"forms": 6}}, "forms": [{"form": "A", "Ru": {"height_A": -1.24, "neighbours_A": {"Mo": [2.67, 2.68, 2.7, 2.7, 2.75, 2.78, 3.1, 3.11, 3.14, 3.19], "Ta": [2.78, 2.97, 3.13]}, "next_atom_beyond_those_A": 3.91, "Voronoi_volume_A3": 16.2, "from_the_nearest_Mo_site_A": 0.04, "Bader_charge_e": -0.99}, "over_the_lowest_form_eV": {"r²SCAN": 0.0}}, {"form": "B", "Ru": {"height_A": -1.21, "neighbours_A": {"Mo": [2.69, 2.69, 2.7, 2.72, 2.77, 2.79, 3.12, 3.13, 3.15, 3.2], "Ta": [2.77, 2.89, 3.23]}, "next_atom_beyond_those_A": 3.76, "Voronoi_volume_A3": 16.3, "from_the_nearest_Mo_site_A": 0.09, "Bader_charge_e": -0.98}, "over_the_lowest_form_eV": {"r²SCAN": 0.05}}], "lowest_form_over_the_lowest_state_of_Ru_here_eV": {"r²SCAN": 0.0, "PBEsol": 0.0, "RPBE": 0.0}}, {"defect": "Ru in place of Mo, with one Mo vacancy", "searched": {"PET-MAD": {"starts": 332, "forms": 303, "paths": 568}, "r²SCAN": {"forms": 44, "paths": 37, "further_tops_looked_at": 19}}, "forms": [{"form": "A", "Ru": {"height_A": -1.15, "neighbours_A": {"Ta": [2.67, 2.8, 3.23], "Mo": [2.68, 2.7, 2.71, 2.74, 2.78, 3.14, 3.17, 3.17, 3.22]}, "next_atom_beyond_those_A": 3.63, "Voronoi_volume_A3": 17.5, "from_the_nearest_Mo_site_A": 0.07, "Bader_charge_e": -1.0}, "emptiest_Mo_site_before_it_was_emptied": {"height_A": -1.23, "neighbours_A": {"Mo": [2.67, 2.69, 2.69, 2.72, 2.74, 2.76, 3.13, 3.14, 3.19, 3.22], "Ta": [2.76, 3.04, 3.13]}, "next_atom_beyond_those_A": 3.89, "Voronoi_volume_A3": 16.3}, "nearest_atom_to_that_site_now_A": 2.59, "Ru_to_that_A": 2.78, "over_the_lowest_form_eV": {"r²SCAN": 0.0}}, {"form": "B", "Ru": {"height_A": -1.13, "neighbours_A": {"Ta": [2.69, 2.74], "Mo": [2.7, 2.71, 2.72, 2.76, 2.79]}, "next_atom_beyond_those_A": 3.15, "Voronoi_volume_A3": 17.5, "from_the_nearest_Mo_site_A": 0.12, "Bader_charge_e": -1.0}, "emptiest_Mo_site_before_it_was_emptied": {"height_A": -1.21, "neighbours_A": {"Mo": [2.66, 2.69, 2.71, 2.73, 2.75, 2.75, 3.12, 3.15, 3.15, 3.23], "Ta": [2.75, 2.99, 3.14]}, "next_atom_beyond_those_A": 4.01, "Voronoi_volume_A3": 16.2}, "nearest_atom_to_that_site_now_A": 2.55, "Ru_to_that_A": 2.76, "over_the_lowest_form_eV": {"r²SCAN": 0.05}}, {"form": "C", "Ru": {"height_A": -1.12, "neighbours_A": {"Mo": [2.69, 2.72, 2.75, 2.76, 2.79], "Ta": [2.7, 2.72]}, "next_atom_beyond_those_A": 3.14, "Voronoi_volume_A3": 17.6, "from_the_nearest_Mo_site_A": 0.19, "Bader_charge_e": -0.99}, "emptiest_Mo_site_before_it_was_emptied": {"height_A": -1.18, "neighbours_A": {"Mo": [2.67, 2.71, 2.74, 2.74, 2.75, 2.77, 3.11, 3.12, 3.18, 3.19], "Ta": [2.73, 2.89, 3.21]}, "next_atom_beyond_those_A": 3.79, "Voronoi_volume_A3": 16.2}, "nearest_atom_to_that_site_now_A": 2.5, "Ru_to_that_A": 2.74, "over_the_lowest_form_eV": {"r²SCAN": 0.2}}, {"form": "D", "Ru": {"height_A": -1.13, "neighbours_A": {"Ta": [2.64, 2.83, 3.19], "Mo": [2.7, 2.71, 2.75, 2.76, 2.77, 3.06, 3.07, 3.1, 3.18]}, "next_atom_beyond_those_A": 3.72, "Voronoi_volume_A3": 17.4, "from_the_nearest_Mo_site_A": 0.07, "Bader_charge_e": -0.98}, "emptiest_Mo_site_before_it_was_emptied": {"height_A": -1.21, "neighbours_A": {"Mo": [2.69, 2.71, 2.73, 2.74, 2.75, 2.75, 3.13, 3.16, 3.19, 3.23], "Ta": [2.77, 2.93, 3.28]}, "next_atom_beyond_those_A": 3.66, "Voronoi_volume_A3": 16.5}, "nearest_atom_to_that_site_now_A": 2.43, "Ru_to_that_A": 2.74, "over_the_lowest_form_eV": {"r²SCAN": 0.36}}, {"form": "E", "Ru": {"height_A": -1.23, "neighbours_A": {"Mo": [2.63, 2.67, 2.7, 2.72, 2.74, 3.08, 3.11, 3.18, 3.2], "Ta": [2.7, 3.03, 3.12]}, "next_atom_beyond_those_A": 3.9, "Voronoi_volume_A3": 17.5, "from_the_nearest_Mo_site_A": 0.02, "Bader_charge_e": -0.94}, "emptiest_Mo_site_before_it_was_emptied": {"height_A": -3.44, "neighbours_A": {"Mo": [2.7, 2.71, 2.72, 2.72, 2.72, 2.74, 2.75, 2.77, 3.12, 3.13, 3.13, 3.15, 3.17, 3.17]}, "next_atom_beyond_those_A": 4.42, "Voronoi_volume_A3": 15.6}, "nearest_atom_to_that_site_now_A": 2.67, "Ru_to_that_A": 2.73, "over_the_lowest_form_eV": {"r²SCAN": 0.42}}, {"form": "F", "Ru": {"height_A": -1.27, "neighbours_A": {"Mo": [2.64, 2.66, 2.69, 2.7, 2.71, 2.73, 3.07, 3.18, 3.22], "Ta": [2.74, 3.05, 3.16]}, "next_atom_beyond_those_A": 3.91, "Voronoi_volume_A3": 16.3, "from_the_nearest_Mo_site_A": 0.04, "Bader_charge_e": -1.03}, "emptiest_Mo_site_before_it_was_emptied": {"height_A": -3.46, "neighbours_A": {"Mo": [2.7, 2.7, 2.72, 2.72, 2.73, 2.74, 2.75, 2.77, 3.12, 3.13, 3.13, 3.14, 3.17, 3.17]}, "next_atom_beyond_those_A": 4.41, "Voronoi_volume_A3": 15.6}, "nearest_atom_to_that_site_now_A": 2.67, "Ru_to_that_A": 3.11, "over_the_lowest_form_eV": {"r²SCAN": 0.47}}, {"form": "G", "Ru": {"height_A": -1.09, "neighbours_A": {"Mo": [2.69, 2.72, 2.77, 2.77, 2.79, 3.04, 3.06, 3.15, 3.2], "Ta": [2.71, 2.71, 3.29, 3.4]}, "next_atom_beyond_those_A": 3.81, "Voronoi_volume_A3": 17.4, "from_the_nearest_Mo_site_A": 0.06, "Bader_charge_e": -0.98}, "emptiest_Mo_site_before_it_was_emptied": {"height_A": -1.14, "neighbours_A": {"Mo": [2.73, 2.74, 2.74, 2.75, 2.78, 2.78, 3.08, 3.09, 3.17, 3.17], "Ta": [2.75, 2.78, 3.37, 3.4]}, "next_atom_beyond_those_A": 3.89, "Voronoi_volume_A3": 16.2}, "nearest_atom_to_that_site_now_A": 2.67, "Ru_to_that_A": 2.81, "over_the_lowest_form_eV": {"r²SCAN": 0.76}}, {"form": "H", "Ru": {"height_A": -1.11, "neighbours_A": {"Ta": [2.71, 2.73, 3.36, 3.36], "Mo": [2.71, 2.72, 2.76, 2.76, 2.76, 3.03, 3.07, 3.14, 3.18]}, "next_atom_beyond_those_A": 3.85, "Voronoi_volume_A3": 17.5, "from_the_nearest_Mo_site_A": 0.05, "Bader_charge_e": -0.97}, "emptiest_Mo_site_before_it_was_emptied": {"height_A": -1.14, "neighbours_A": {"Mo": [2.71, 2.72, 2.75, 2.75, 2.77, 2.78, 3.08, 3.09, 3.16, 3.18], "Ta": [2.77, 2.77, 3.33, 3.45]}, "next_atom_beyond_those_A": 3.88, "Voronoi_volume_A3": 16.2}, "nearest_atom_to_that_site_now_A": 2.66, "Ru_to_that_A": 2.82, "over_the_lowest_form_eV": {"r²SCAN": 0.8}}], "lowest_form_over_the_lowest_state_of_Ru_here_eV": {"r²SCAN": 2.58, "PBEsol": 2.58, "RPBE": 2.35}, "main_hops": [{"hop": 1, "between_forms": ["D", "C"], "atoms_that_move_A": [["Ru", 2.74]], "Ru_at_the_top": {"height_A": -1.1, "neighbours_A": {"Ta": [2.53, 3.01], "Mo": [2.56, 2.61, 2.71, 2.81, 3.14, 3.17]}, "next_atom_beyond_those_A": 3.22, "Voronoi_volume_A3": 19.2, "Bader_charge_e": -0.8}, "top_over_its_two_ends_eV": {"r²SCAN": [1.06, 1.22]}, "top_over_the_lowest_form_eV": {"r²SCAN": 1.42}}, {"hop": 2, "between_forms": ["C", "one that isn't listed"], "atoms_that_move_A": [["Mo", 2.74]], "Mo_at_the_top": {"height_A": -1.9, "neighbours_A": {"Mo": [2.59, 2.64, 2.71, 2.74, 2.83, 3.01, 3.1], "Ru": [2.71], "Ta": [3.14]}, "next_atom_beyond_those_A": 3.69, "Voronoi_volume_A3": 19.1, "Bader_charge_e": 0.14}, "top_over_the_lowest_form_eV": {"r²SCAN": 1.52}}, {"hop": 3, "between_forms": ["one that isn't listed", "one that isn't listed"], "atoms_that_move_A": [["Mo", 2.7]], "Mo_at_the_top": {"height_A": -1.84, "neighbours_A": {"Mo": [2.59, 2.73, 2.76, 2.77, 2.81, 2.97, 3.2], "Ru": [2.64]}, "next_atom_beyond_those_A": 3.36, "Voronoi_volume_A3": 19.4, "Bader_charge_e": 0.2}, "top_over_the_lowest_form_eV": {"r²SCAN": 1.53}}, {"hop": 4, "between_forms": ["F", "one that isn't listed"], "atoms_that_move_A": [["Mo", 2.62]], "Mo_at_the_top": {"height_A": -1.96, "neighbours_A": {"Mo": [2.59, 2.71, 2.71, 2.71, 2.77], "Ru": [2.59]}, "next_atom_beyond_those_A": 3.17, "Voronoi_volume_A3": 19.4, "Bader_charge_e": 0.19}, "top_over_the_lowest_form_eV": {"r²SCAN": 1.53}}, {"hop": 5, "between_forms": ["F", "E"], "atoms_that_move_A": [["Mo", 2.64]], "Mo_at_the_top": {"height_A": -3.36, "neighbours_A": {"Mo": [2.6, 2.66, 2.69, 2.71, 2.73], "Ru": [2.64]}, "next_atom_beyond_those_A": 3.19, "Voronoi_volume_A3": 19.1, "Bader_charge_e": 0.2}, "top_over_its_two_ends_eV": {"r²SCAN": [1.11, 1.16]}, "top_over_the_lowest_form_eV": {"r²SCAN": 1.58}}, {"hop": 6, "between_forms": ["one that isn't listed", "one that isn't listed"], "atoms_that_move_A": [["Mo", 2.65]], "Mo_at_the_top": {"height_A": -3.33, "neighbours_A": {"Mo": [2.57, 2.62, 2.72, 2.74, 2.74], "Ru": [2.68]}, "next_atom_beyond_those_A": 3.11, "Voronoi_volume_A3": 19.0, "Bader_charge_e": 0.19}, "top_over_the_lowest_form_eV": {"r²SCAN": 1.72}}, {"hop": 7, "between_forms": ["one that isn't listed", "one that isn't listed"], "atoms_that_move_A": [["Mo", 2.7]], "Mo_at_the_top": {"height_A": -1.17, "neighbours_A": {"Mo": [2.57, 2.58, 2.84, 3.06], "Ta": [2.57, 3.18], "Ru": [2.81]}, "next_atom_beyond_those_A": 3.26, "Voronoi_volume_A3": 19.7, "Bader_charge_e": 0.07}, "top_over_the_lowest_form_eV": {"r²SCAN": 1.75}}, {"hop": 8, "between_forms": ["G", "H"], "atoms_that_move_A": [["Ru", 2.85]], "Ru_at_the_top": {"height_A": -1.06, "neighbours_A": {"Ta": [2.6, 2.78], "Mo": [2.61, 2.62, 2.71, 2.79]}, "next_atom_beyond_those_A": 3.12, "Voronoi_volume_A3": 19.2, "Bader_charge_e": -0.82}, "top_over_its_two_ends_eV": {"r²SCAN": [1.08, 1.05]}, "top_over_the_lowest_form_eV": {"r²SCAN": 1.84}}], "lowest_route_along_[-111]": {"hops_in_a_repeat": 25, "repeat_A": {"[-111]": 13.64, "[1-12]": 7.72}, "highest_hop": 8, "migration_barrier_eV": {"r²SCAN": 1.84, "PBEsol": 1.68, "RPBE": 1.56}}, "lowest_route_along_[1-12]": {"hops_in_a_repeat": 16, "repeat_A": {"[-111]": 0.0, "[1-12]": 7.72}, "highest_hop": 5, "migration_barrier_eV": {"r²SCAN": 1.58, "PBEsol": 1.45, "RPBE": 1.41}}}, {"defect": "Ru as an interstitial, or on a site beside an interstitial Mo atom", "not_calculated": "The learned potential put this defect's forms, and any routes that it found, over 1 eV above another's."}], "result": {"in the perfect crystal": {"carried_in_r²SCAN_by": "Ru in place of Mo, with one Mo vacancy", "activation_energy_eV": {"r²SCAN": 3.93, "PBEsol": 3.76, "RPBE": 3.5}}, "along [-111]": {"carried_in_r²SCAN_by": "Ru in place of Mo, with one Mo vacancy", "activation_energy_eV": {"r²SCAN": 4.42, "PBEsol": 4.25, "RPBE": 3.91}}, "along [1-12]": {"carried_in_r²SCAN_by": "Ru in place of Mo, with one Mo vacancy", "activation_energy_eV": {"r²SCAN": 4.17, "PBEsol": 4.03, "RPBE": 3.76}}, "segregation_energy_eV_negative_if_bound": {"r²SCAN": -0.6, "PBEsol": -0.58, "RPBE": -0.57}, "easiest_top_over_the_lowest_state_in_the_perfect_crystal_eV": {"r²SCAN": 3.56, "PBEsol": 3.44, "RPBE": 3.19}, "easiest_direction_less_the_perfect_crystal_eV": {"r²SCAN": 0.24, "PBEsol": 0.27, "RPBE": 0.26}, "agreement": "The methods agree on the sign. In r²SCAN, PBEsol and RPBE the activation energy is higher along the interface. They span 0.03 eV, or 11% of the largest.", "with_the_segregation_energy_counted": {"about": "That difference plus the segregation energy is the change in the activation energy of the flux of Ru, while it's dilute and in equilibrium with the perfect crystal. A strongly bound one soon fills its sites, and then gains less.", "easiest_direction_less_the_perfect_crystal_eV": {"r²SCAN": -0.37, "PBEsol": -0.31, "RPBE": -0.31}, "agreement": "The methods agree on the sign. In r²SCAN, PBEsol and RPBE that flux has a lower activation energy along the interface. They span 0.06 eV, or 16% of the largest."}, "log10_rates": {"about": "The common logarithm of (kT/h) exp(−E/kT), per second, with that activation energy as E. The prefactor is assumed, and entropies and correlation are left out, so it may be off by a few powers of ten.", "at_100_C": {"easiest direction": {"r²SCAN": -43.4, "PBEsol": -41.5, "RPBE": -37.9, "spread": 5.5}, "perfect crystal": {"r²SCAN": -40.2, "PBEsol": -37.9, "RPBE": -34.4, "spread": 5.8}}, "at_400_C": {"easiest direction": {"r²SCAN": -18.1, "PBEsol": -17.0, "RPBE": -15.0, "spread": 3.1}, "perfect crystal": {"r²SCAN": -16.3, "PBEsol": -15.0, "RPBE": -13.1, "spread": 3.2}}}}, "structures": {"of": "Ru in place of Mo, with one Mo vacancy, at the interface, relaxed in r²SCAN", "cell_A": [[0.0, 7.7175, 0.0], [-13.6428, 0.0, 0.0], [-0.8689, -1.413, 24.5561]], "interface_at_z_A": 12.28, "symbols": "N N N N N N N N N N N N N N Ta Ta Ta Ta Ta Ta Ta Ta Ta Ta Ta Ta Ta Ta Mo Mo Mo Mo Mo Mo Mo Mo Mo Mo Mo Mo Mo Mo Mo Ta Ta Ta Ta Ta Ta Ta Ta Ta Ta Ta Ta Ta Ta N N N N N N N N N N N N N N Ta Ta Ta Ta Ta Ta Ta Ta Ta Ta Ta Ta Ta Ta N N N N N N N N N N N N N N Ta Ta Ta Ta Ta Ta Ta Ta Ta Ta Ta Ta Ta Ta Mo Mo Mo Mo Mo Mo Mo Mo Mo Mo Mo Mo Mo Mo Mo Mo Mo Mo Mo Mo Mo Mo Mo Mo Mo Mo Mo Mo Mo Mo Mo Mo Mo Mo Mo Mo Mo Mo Mo Mo Mo Mo Mo Mo Mo Mo Mo Mo Mo Mo Mo Mo Mo Mo Mo Mo Mo Mo Mo Mo Mo Mo Mo Mo Mo Mo Mo Mo Mo Mo Mo Mo Mo Ru", "lowest_form_A": [[12.66, -4.96, 20.65], [9.75, -4.38, 20.65], [6.84, -3.89, 20.66], [3.92, -3.42, 20.68], [0.98, -2.83, 20.67], [11.69, -2.18, 20.65], [8.79, -1.64, 20.65], [5.87, -8.88, 20.66], [2.94, -8.38, 20.68], [0.0, -7.75, 20.65], [10.72, -7.13, 20.65], [7.82, -6.62, 20.65], [4.9, -6.15, 20.67], [1.96, -5.61, 20.68], [12.35, -6.58, 22.11], [9.42, -5.96, 22.14], [6.52, -5.57, 22.13], [3.61, -5.16, 22.14], [0.66, -4.51, 22.12], [11.37, -3.78, 22.12], [8.45, -3.24, 22.14], [5.56, -2.87, 22.14], [2.63, -2.4, 22.14], [-0.32, -1.69, 22.12], [10.4, -8.71, 22.13], [7.48, -8.26, 22.13], [4.59, -7.88, 22.14], [1.64, -7.33, 22.13], [1.03, -1.68, 24.53], [0.11, -6.86, 24.51], [-0.8, -4.3, 24.51], [3.75, -1.59, 24.49], [2.85, -6.74, 24.52], [1.95, -4.21, 24.54], [6.5, -1.71, 24.45], [5.58, -6.8, 24.46], [4.66, -4.19, 24.46], [9.23, -1.82, 24.5], [8.32, -6.94, 24.47], [7.41, -4.33, 24.46], [11.92, -1.76, 24.55], [11.88, -5.52, 0.0], [10.12, -4.39, 24.54], [12.36, -6.63, 13.47], [9.42, -5.95, 13.46], [6.51, -5.52, 13.46], [3.61, -5.14, 13.45], [0.66, -4.55, 13.47], [11.37, -3.82, 13.47], [8.45, -3.21, 13.44], [5.54, -2.83, 13.45], [2.63, -2.39, 13.44], [-0.28, -1.74, 13.34], [10.4, -0.99, 13.43], [7.48, -8.22, 13.45], [4.58, -7.85, 13.45], [1.65, -7.34, 13.46], [12.67, -4.98, 14.94], [9.76, -4.37, 14.94], [6.84, -3.87, 14.93], [3.92, -3.4, 14.92], [0.98, -2.85, 14.9], [11.72, -2.19, 14.9], [8.79, -1.62, 14.93], [5.87, -1.15, 14.93], [2.95, -8.37, 14.92], [0.01, -7.78, 14.9], [10.72, -7.14, 14.93], [7.82, -6.6, 14.94], [4.9, -6.14, 14.93], [1.97, -5.62, 14.92], [12.36, -6.64, 16.34], [9.43, -6.06, 16.35], [6.51, -5.54, 16.35], [3.59, -5.03, 16.35], [0.66, -4.47, 16.34], [11.38, -3.86, 16.34], [8.46, -3.31, 16.35], [5.54, -2.8, 16.35], [2.61, -2.28, 16.34], [-0.31, -1.7, 16.32], [10.41, -1.1, 16.34], [7.48, -8.28, 16.35], [4.56, -7.78, 16.35], [1.64, -7.24, 16.34], [12.68, -4.99, 17.79], [9.76, -4.41, 17.79], [6.84, -3.89, 17.79], [3.91, -3.38, 17.8], [0.98, -2.81, 17.78], [11.71, -2.22, 17.78], [8.78, -1.66, 17.79], [5.86, -1.15, 17.8], [2.94, -8.34, 17.79], [0.01, -7.76, 17.78], [10.73, -7.17, 17.79], [7.81, -6.63, 17.79], [4.89, -6.12, 17.8], [1.96, -5.58, 17.79], [12.35, -6.63, 19.23], [9.43, -6.06, 19.23], [6.51, -5.55, 19.24], [3.58, -5.04, 19.24], [0.66, -4.46, 19.24], [11.38, -3.86, 19.23], [8.46, -3.31, 19.24], [5.53, -2.81, 19.24], [2.61, -2.28, 19.24], [-0.32, -1.69, 19.23], [10.4, -8.82, 19.23], [7.48, -8.29, 19.24], [4.56, -7.79, 19.24], [1.64, -7.24, 19.24], [0.98, -1.58, 2.22], [0.08, -6.74, 2.22], [12.81, -4.18, 2.21], [3.72, -1.56, 2.18], [2.8, -6.7, 2.19], [1.89, -4.14, 2.21], [6.44, -1.57, 2.15], [5.54, -6.71, 2.15], [4.63, -4.13, 2.17], [9.16, -1.6, 2.16], [8.26, -6.74, 2.14], [7.35, -4.15, 2.14], [11.9, -1.61, 2.19], [10.98, -6.75, 2.19], [10.07, -4.18, 2.17], [0.07, -2.87, 4.43], [12.8, -0.3, 4.42], [11.89, -5.45, 4.41], [2.81, -2.86, 4.42], [1.9, -0.29, 4.43], [0.99, -5.44, 4.43], [5.53, -2.86, 4.4], [4.62, -0.28, 4.42], [3.72, -5.43, 4.42], [8.25, -2.88, 4.39], [7.34, -0.3, 4.4], [6.43, -5.44, 4.4], [10.98, -2.88, 4.42], [10.07, -0.31, 4.4], [9.16, -5.45, 4.4], [12.81, -4.15, 6.65], [11.89, -1.58, 6.65], [10.99, -6.74, 6.65], [1.89, -4.15, 6.66], [0.98, -1.58, 6.66], [0.08, -6.73, 6.64], [4.6, -4.15, 6.67], [3.71, -1.58, 6.66], [2.8, -6.73, 6.67], [7.34, -4.16, 6.65], [6.43, -1.58, 6.66], [5.52, -6.72, 6.67], [10.06, -4.17, 6.63], [9.16, -1.6, 6.65], [8.25, -6.74, 6.65], [11.9, -5.47, 8.84], [11.0, -2.9, 8.85], [10.08, -8.06, 8.86], [0.97, -5.42, 8.87], [0.06, -2.85, 8.89], [12.83, -8.05, 8.88], [3.71, -5.41, 8.91], [2.77, -2.81, 8.92], [1.88, -7.98, 8.89], [6.43, -5.45, 8.91], [5.52, -2.86, 8.91], [4.61, -8.0, 8.92], [9.16, -5.48, 8.87], [8.25, -2.9, 8.88], [7.34, -8.03, 8.9], [10.99, -6.81, 11.03], [10.08, -4.26, 11.04], [9.18, -1.71, 11.05], [0.1, -6.75, 11.07], [12.8, -4.19, 11.09], [2.77, -6.59, 11.11], [1.87, -3.96, 11.09], [5.54, -6.7, 11.14], [4.6, -4.08, 11.14], [3.66, -1.46, 11.12], [8.29, -6.85, 11.1], [7.37, -4.23, 11.12], [6.44, -1.61, 11.14], [11.86, -1.65, 11.13]], "top_of_the_easiest_route_A": [[12.66, -4.96, 20.65], [9.75, -4.38, 20.65], [6.84, -3.89, 20.66], [3.92, -3.42, 20.68], [0.98, -2.83, 20.67], [11.69, -2.18, 20.65], [8.79, -1.64, 20.65], [5.87, -8.88, 20.66], [2.94, -8.38, 20.68], [0.0, -7.75, 20.65], [10.72, -7.13, 20.65], [7.82, -6.62, 20.65], [4.9, -6.15, 20.67], [1.96, -5.61, 20.68], [12.35, -6.58, 22.11], [9.42, -5.96, 22.14], [6.52, -5.57, 22.13], [3.61, -5.16, 22.14], [0.66, -4.51, 22.12], [11.37, -3.78, 22.12], [8.45, -3.24, 22.14], [5.56, -2.87, 22.14], [2.63, -2.4, 22.14], [-0.32, -1.69, 22.12], [10.4, -8.71, 22.13], [7.48, -8.26, 22.13], [4.59, -7.88, 22.14], [1.64, -7.33, 22.13], [1.03, -1.68, 24.53], [0.11, -6.86, 24.51], [-0.8, -4.3, 24.51], [3.75, -1.59, 24.49], [2.85, -6.74, 24.52], [1.95, -4.21, 24.54], [6.5, -1.71, 24.45], [5.58, -6.8, 24.46], [4.66, -4.19, 24.46], [9.23, -1.82, 24.5], [8.32, -6.94, 24.47], [7.41, -4.33, 24.46], [11.92, -1.76, 24.55], [11.88, -5.52, 0.0], [10.12, -4.39, 24.54], [12.35, -6.63, 13.45], [9.43, -5.95, 13.44], [6.51, -5.53, 13.45], [3.6, -5.14, 13.44], [0.66, -4.57, 13.46], [11.38, -3.8, 13.46], [8.45, -3.21, 13.45], [5.54, -2.83, 13.45], [2.64, -2.39, 13.44], [-0.26, -1.74, 13.45], [10.4, -1.02, 13.45], [7.48, -8.22, 13.45], [4.58, -7.85, 13.45], [1.64, -7.36, 13.45], [12.67, -4.98, 14.92], [9.76, -4.38, 14.93], [6.84, -3.88, 14.93], [3.92, -3.41, 14.92], [0.99, -2.85, 14.91], [11.7, -2.2, 14.93], [8.79, -1.63, 14.93], [5.87, -1.15, 14.93], [2.95, -8.38, 14.91], [0.01, -7.78, 14.92], [10.72, -7.14, 14.93], [7.82, -6.61, 14.93], [4.9, -6.14, 14.92], [1.97, -5.62, 14.91], [12.35, -6.64, 16.34], [9.43, -6.06, 16.34], [6.51, -5.54, 16.35], [3.59, -5.04, 16.34], [0.66, -4.47, 16.34], [11.38, -3.87, 16.34], [8.46, -3.31, 16.35], [5.54, -2.81, 16.35], [2.61, -2.28, 16.34], [-0.31, -1.7, 16.34], [10.41, -1.1, 16.35], [7.48, -8.28, 16.35], [4.56, -7.78, 16.35], [1.64, -7.24, 16.34], [12.68, -4.99, 17.79], [9.76, -4.41, 17.79], [6.84, -3.89, 17.79], [3.91, -3.38, 17.79], [0.99, -2.81, 17.79], [11.71, -2.22, 17.79], [8.78, -1.66, 17.79], [5.86, -1.15, 17.79], [2.94, -8.34, 17.79], [0.01, -7.76, 17.79], [10.73, -7.17, 17.79], [7.81, -6.63, 17.79], [4.89, -6.12, 17.8], [1.96, -5.58, 17.79], [12.35, -6.63, 19.23], [9.43, -6.06, 19.23], [6.51, -5.55, 19.24], [3.58, -5.04, 19.24], [0.66, -4.46, 19.24], [11.38, -3.86, 19.23], [8.46, -3.32, 19.24], [5.54, -2.81, 19.24], [2.61, -2.28, 19.24], [-0.32, -1.69, 19.23], [10.4, -8.82, 19.23], [7.48, -8.29, 19.24], [4.56, -7.79, 19.24], [1.64, -7.24, 19.24], [0.98, -1.58, 2.23], [0.08, -6.73, 2.23], [12.82, -4.17, 2.22], [3.72, -1.55, 2.18], [2.8, -6.7, 2.19], [1.89, -4.14, 2.21], [6.44, -1.57, 2.14], [5.54, -6.7, 2.15], [4.63, -4.13, 2.16], [9.16, -1.6, 2.16], [8.25, -6.73, 2.14], [7.35, -4.15, 2.14], [11.9, -1.61, 2.19], [10.98, -6.75, 2.18], [10.07, -4.18, 2.17], [0.07, -2.87, 4.43], [12.8, -0.3, 4.42], [11.9, -5.44, 4.43], [2.8, -2.86, 4.42], [1.9, -0.29, 4.42], [0.98, -5.44, 4.44], [5.53, -2.86, 4.4], [4.62, -0.28, 4.41], [3.71, -5.43, 4.42], [8.25, -2.87, 4.39], [7.34, -0.29, 4.39], [6.43, -5.43, 4.39], [10.98, -2.88, 4.41], [10.07, -0.3, 4.39], [9.17, -5.45, 4.4], [12.82, -4.13, 6.69], [11.86, -1.61, 6.59], [11.01, -6.75, 6.66], [1.87, -4.14, 6.67], [0.98, -1.55, 6.65], [0.07, -6.74, 6.66], [4.61, -4.14, 6.66], [3.71, -1.57, 6.66], [2.81, -6.7, 6.64], [7.34, -4.16, 6.65], [6.44, -1.58, 6.65], [5.53, -6.72, 6.66], [10.07, -4.17, 6.62], [9.15, -1.59, 6.63], [8.25, -6.74, 6.64], [11.93, -5.47, 8.8], [10.97, -2.91, 8.83], [10.1, -8.06, 8.85], [0.95, -5.44, 8.87], [-0.48, -1.28, 8.92], [3.71, -5.38, 8.91], [2.74, -2.81, 8.89], [1.96, -7.93, 8.87], [6.44, -5.44, 8.9], [5.52, -2.85, 8.9], [4.62, -7.98, 8.9], [9.17, -5.48, 8.86], [8.25, -2.9, 8.86], [7.35, -8.03, 8.88], [11.01, -6.8, 10.99], [10.08, -4.26, 11.03], [9.15, -1.69, 11.06], [0.06, -6.68, 11.05], [12.84, -4.11, 11.06], [11.84, -1.57, 11.14], [2.79, -6.6, 11.1], [1.86, -4.01, 11.05], [5.54, -6.71, 11.12], [4.6, -4.08, 11.13], [3.71, -1.46, 11.11], [8.28, -6.84, 11.09], [7.38, -4.23, 11.11], [6.46, -1.62, 11.12], [1.03, -1.5, 11.07]]}, "run_times": ["search for forms and paths on the learned potential PET-MAD, 16 runs (127 to 188 atoms): 1 to 1,475 s each on 8 vCPUs (AMD EPYC, AMD EPYC 9755, Intel Xeon).", "search for forms and paths on the learned potential PET-MAD, 2 runs (187 to 189 atoms): 4,831 to 15,744 s each on 16 vCPUs (AMD EPYC 9755).", "force constants on the learned potential PET-MAD, from which DFT's optimiser starts, 27 runs (187 to 188 atoms): 78 to 454 s each on 8 vCPUs (AMD EPYC 9755).", "r²SCAN relaxations of forms, paths and saddles in the DFT code, 29 runs (187 to 188 atoms): 21 to 215 s each on one H100.", "r²SCAN single point, with a search for lower electronic states, in the DFT code, 23 runs (127 to 188 atoms): 36 to 94 s each on one H100.", "PBEsol stresses of the perfect crystal, for its lattice, in the DFT code (1 atoms): 5 s on 16 vCPUs (AMD EPYC).", "PBEsol single point, with a search for lower electronic states, in the DFT code, 10 runs (127 to 188 atoms): 29 to 42 s each on one H100.", "RPBE stresses of the perfect crystal, for its lattice, in the DFT code (1 atoms): 4 s on 16 vCPUs (AMD EPYC).", "RPBE single point, with a search for lower electronic states, in the DFT code, 10 runs (127 to 188 atoms): 20 to 46 s each on one H100.", "r²SCAN single point, with a search for lower electronic states, in the DFT code (188 atoms): 62 s on one H200.", "PBEsol single point, with a search for lower electronic states, in the DFT code (188 atoms): 27 s on one H200.", "RPBE single point, with a search for lower electronic states, in the DFT code (188 atoms): 40 s on one H200.", "r²SCAN relaxations of forms, paths and saddles in the DFT code, 6 runs (127 to 128 atoms): 259 to 1,756 s each on 8 vCPUs (AMD EPYC, AMD EPYC 9755).", "r²SCAN single point, with a search for lower electronic states, in the DFT code (128 atoms): 387 s on 16 vCPUs (AMD EPYC).", "PBEsol single point, with a search for lower electronic states, in the DFT code (128 atoms): 217 s on 16 vCPUs (AMD EPYC).", "RPBE single point, with a search for lower electronic states, in the DFT code (128 atoms): 160 s on 16 vCPUs (AMD EPYC)."]}